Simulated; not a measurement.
{"step": "Si–H–Si → Si–Si + H on a nearby anion, in a cell of charge +1", "site": "a vacancy of O", "place": "0.3 Å into the Si₀.₅Ge₀.₅ from interface 1, the upper (001) face of Si₀.₅Ge₀.₅ under SiO₂", "stack": "HfO₂/SiO₂ on Si₀.₅Ge₀.₅(001)", "series": ["the reactions of one O vacancy (at O99, a vacancy of O) in a stack of HfO₂/SiO₂ on Si₀.₅Ge₀.₅(001), by the reagent", "Si–H–Si → Si–Si + H on a nearby anion, in a cell of charge +1, at the vacancy that O99 leaves in a stack of HfO₂/SiO₂ on Si(001), and in stacks of the same bonding, by the channel's share of Ge"], "model": "The clean cell has 289 atoms and is 10.9 × 10.9 Å in the plane. It repeats 16 Å of Si₀.₅Ge₀.₅, 6 Å of amorphous SiO₂, 10 Å of amorphous HfO₂ and 6 Å of amorphous SiO₂, with no vacuum. The cell is a periodic stack of 16 Å of Si₀.₅Ge₀.₅(001), at Si's r²SCAN lattice in the plane, and 10 Å of amorphous HfO₂, of about 9.5 g/cm³, with 6 Å of amorphous SiO₂ between them on each side. The alloy is ordered, and its outermost plane on each face is all Si. The channel's two faces have 24 Si–O and 4 Si–H bonds, and 2 Si–Si between their own atoms. The film has just enough oxygen to close every shell. The learned potentials NEP89 and PET-MAD melted the film and cooled it over about 160 ps, with restraints that kept the faces' chosen bonds, the layers and a small dipole, and kept it from crystallising. It was chosen from several such quenches for a clean gap and a weak field in the channel, in r²SCAN, as HfO₂/SiO₂ on Si(001), whose elements were then changed. r²SCAN made and undid 12 defects in it, to let it settle, and relaxed its atoms and its period. A real interface has many local structures, and this is only one model.", "method": "Plane-wave PAW DFT in our DFT code, with waves that fade out about a cutoff of 510 eV and end at 561, the one k-point (¼, ¼, ¼) and 0.01 eV of Gaussian smearing. A model of springs sketched routes for this step, with its possible partners and the sides from which they meet. A learned potential followed those, and proposed 2 routes. The meta-GGA r²SCAN took a single point at each one's top, and relaxed the ends of each, with all atoms free in a fixed lattice. It ran a climbing-image nudged elastic band of five inner images on 2 of them, and the one with about the lowest top is given, with a preference for the named bonds and for low ends. The screened hybrid HSE06 then relaxed that route's ends and band again. The values in the double range-separated hybrid HISS are single points on HSE06's structures. A charge's periodic images are removed by this study's own solution of Komsa and Pasquarello's model for layered dielectrics. A band edge is the bulk's in the same functional, lined up by the potential in its layer. Every functional's start, top and end were solved with a search for lower electronic states. This is one step at one site of one model, and another mechanism can be lower. The energies have no vibrations, tunnelling or temperature.", "known_errors": "Against 10 measured activation energies of H₂'s reaction with dangling bonds and of the H's loss, with zero-point terms, HSE06 was 0.35 eV off on average (16% of their size). That missed our marks, but beat predicting no change between like cases. The others' mean misses were: HISS 0.36 eV (17%), r²SCAN 0.39 eV (18%). At the Si and Ge of a channel, its barriers counted from H₂ in the gas were on average 0.33 eV too low (21%), and its energies to free an H atom 0.48 eV too high (18%). Some of the measured barriers count from H₂ dissolved in the oxide, which could move that first error by 0.1 eV (6%) either way. Those are all in Si, SiGe, SiC or SiO₂, and no other material's, passivant's or step's energy was checked. In 162 cases drawn at random, a wider search from another seed found a top over 0.1 eV lower in r²SCAN for 11, by up to 1.05 eV (65% of its barrier). In 124 cases, VASP's r²SCAN barrier on the same structures differed by 0.01 eV on average (0.9%).", "notes": ["In r²SCAN another route's end, with the products placed otherwise, lies 0.06 eV under this one's, so the barrier from there is that much higher."], "conventions": "The reaction energy is the end's less the start's. Each is this route's own local minimum, with the reactants or the products side by side, and their lowest form can lie well under it. Atoms keep their numbers in the clean stack, but for added ones and the site's own H, which follow those, and z runs across the layers. Each near atom is given in one periodic image, so a bond may cross the cell's edge. An IAO charge is an atom's charge in our DFT code's intrinsic atomic orbitals. This thin cell's gap is wider than the bulk's, so it can hold a carrier on atoms that it would leave in a thick layer.", "bonds_in_HSE06": {"broken": ["Si95–H290", "Si96–H290"], "formed": ["Si95–Si96", "O106–H290"]}, "barrier_eV": {"HSE06": 2.17, "HISS": 2.4, "r²SCAN": 2.21}, "reverse_barrier_eV": {"HSE06": 1.43, "HISS": 1.55, "r²SCAN": 1.32}, "reaction_energy_eV": {"HSE06": 0.73, "HISS": 0.85, "r²SCAN": 0.89}, "agreement_of_the_functionals": {"spread_of_the_barrier": "0.23 eV, or 11% of HSE06's barrier", "all_give_the_reaction_energy_one_sign": true}, "paths": {"HSE06": {"distance_along_it_angstrom": [0.0, 0.82, 1.69, 2.46, 3.28, 4.22, 5.02], "uncorrected_energy_eV": [0.0, 0.34, 2.14, 1.03, 0.86, 0.75, 0.68], "lengths_angstrom": {"Si95–Si96": [3.34, 3.11, 2.75, 2.51, 2.47, 2.47, 2.47], "Si95–H290": [1.69, 1.71, 1.72, 2.19, 2.35, 2.35, 2.34], "Si96–H290": [1.66, 1.6, 2.04, 2.68, 3.17, 3.71, 4.13], "O106–H290": [2.51, 2.16, 1.28, 0.97, 0.97, 0.97, 0.97]}}, "r²SCAN": {"distance_along_it_angstrom": [0.0, 0.76, 1.75, 2.6, 3.47, 4.22, 5.1], "uncorrected_energy_eV": [0.0, 0.24, 2.19, 1.14, 1.01, 0.92, 0.84], "lengths_angstrom": {"Si95–Si96": [3.35, 3.17, 2.74, 2.5, 2.47, 2.47, 2.48], "Si95–H290": [1.69, 1.69, 1.73, 2.24, 2.35, 2.36, 2.35], "Si96–H290": [1.66, 1.62, 2.05, 2.76, 3.26, 3.69, 4.16], "O106–H290": [2.52, 2.25, 1.28, 0.97, 0.97, 0.97, 0.97]}}}, "hydrogen's_vibrations_in_r²SCAN": {"moving_atoms_with_all_others_held": ["H290"], "harmonic_modes_per_cm": {"start": [599, 791, 1584], "top": ["1464i", 672, 1640], "end": [345, 1099, 3544]}, "zero_point_energy_to_add_eV": {"barrier": {"H": -0.041, "D": -0.029}, "reverse_barrier": {"H": -0.166, "D": -0.117}, "reaction_energy": {"H": 0.125, "D": 0.088}}}, "rates": {"about": "Estimates as (kT/h) exp(−barrier/kT), with any zero-point term above, and with no entropy or tunnelling. They are for atoms that already lie as at that end, so the supply of a reactant isn't in them. A barrier under 0.15 eV has none, nor has a path with no top between its ends, or an end that is held or that lies over a dip. The isotope ratio is from the harmonic partition functions of the modes above. An error of 0.1 eV is a factor of 18 at 125 °C, and of 6 at 400 °C.", "forward at 125 °C": {"log10_per_second": {"HSE06": -14.0, "HISS": -16.9, "r²SCAN": -14.5}, "spread_in_decades": 2.9, "rate_over_that_with_D_for_every_moving_H": 1.6}, "forward at 400 °C": {"log10_per_second": {"HSE06": -2.8, "HISS": -4.5, "r²SCAN": -3.1}, "spread_in_decades": 1.7, "rate_over_that_with_D_for_every_moving_H": 1.5}, "reverse at 125 °C": {"log10_per_second": {"HSE06": -3.1, "HISS": -4.6, "r²SCAN": -1.7}, "spread_in_decades": 2.9, "rate_over_that_with_D_for_every_moving_H": 4.6}, "reverse at 400 °C": {"log10_per_second": {"HSE06": 3.7, "HISS": 2.8, "r²SCAN": 4.5}, "spread_in_decades": 1.7, "rate_over_that_with_D_for_every_moving_H": 2.6}}, "electrons_in_HSE06": {"gap of Si₀.₅Ge₀.₅, eV": 0.74, "start": {"iao_charges": {"H290": -0.18, "Si96": 0.82, "Si95": 0.84, "O106": -0.88}, "localised orbitals over the valence edge of Si₀.₅Ge₀.₅": [{"eV": 0.73, "spin": "both", "filling": 0.0, "largest_shares": {"Si95": 0.13, "Si96": 0.12, "H290": 0.11, "Si88": 0.04}}]}, "top": {"iao_charges": {"H290": 0.27, "Si96": 0.57, "Si95": 0.59, "O106": -0.82}, "localised orbitals over the valence edge of Si₀.₅Ge₀.₅": [{"eV": 0.53, "spin": "both", "filling": 0.0, "largest_shares": {"Si95": 0.21, "H290": 0.11, "Si96": 0.09, "Ge79": 0.04}}]}, "end": {"iao_charges": {"H290": 0.44, "Si96": 0.61, "Si95": 0.4, "O106": -0.73}, "localised orbitals over the valence edge of Si₀.₅Ge₀.₅": [{"eV": 0.9, "spin": "both", "filling": 0.0, "largest_shares": {"Si95": 0.15, "Si96": 0.07, "Ge79": 0.04, "Ge84": 0.04}}]}}, "ends_in_HSE06": {"start": [{"atom": "H290", "bonds_angstrom": {"Si96": 1.655, "Si95": 1.689}, "bond_angles_degrees": [173.4]}, {"atom": "Si96", "bonds_angstrom": {"O107": 1.634, "H290": 1.655, "Si88": 2.366, "Ge87": 2.452}, "bond_angles_degrees": [92.1, 98.9, 103.0, 106.9, 117.5, 129.6]}, {"atom": "Si95", "bonds_angstrom": {"O106": 1.61, "H290": 1.689, "Ge84": 2.346, "Ge85": 2.394}, "bond_angles_degrees": [96.0, 98.9, 103.6, 110.1, 115.2, 126.9]}, {"atom": "O106", "bonds_angstrom": {"Si95": 1.61, "Si160": 1.628}, "bond_angles_degrees": [146.0]}], "end": [{"atom": "H290", "bonds_angstrom": {"O106": 0.968}}, {"atom": "Si96", "bonds_angstrom": {"O107": 1.663, "Si88": 2.384, "Ge87": 2.464, "Si95": 2.475}, "bond_angles_degrees": [96.4, 101.6, 102.2, 113.4, 116.1, 123.7]}, {"atom": "Si95", "bonds_angstrom": {"O106": 1.883, "Ge84": 2.396, "Ge85": 2.4, "Si96": 2.475}, "bond_angles_degrees": [95.3, 108.2, 109.4, 112.4, 114.4, 116.9]}, {"atom": "O106", "bonds_angstrom": {"H290": 0.968, "Si160": 1.722, "Si95": 1.883}, "bond_angles_degrees": [105.8, 112.8, 139.8]}]}, "near_atoms_in_HSE06_angstrom": {"start": {"H290": [0.42, 0.19, -1.1], "O106": [-1.28, -1.02, 0.28], "Si95": [-0.85, -0.91, -1.27], "Si96": [1.67, 1.27, -1.13], "O107": [2.17, 1.3, 0.43], "Si160": [-1.22, -1.92, 1.64], "O169": [-0.62, -1.03, 2.83], "O220": [-0.09, -3.02, 1.35], "Ge84": [-2.46, 0.3, -2.47], "Ge85": [0.37, -2.52, -2.54], "Si175": [3.14, 0.85, 1.69], "Ge87": [0.35, 2.91, -2.38], "O129": [3.45, -0.72, 1.5], "O236": [-2.73, -2.36, 2.03], "Si88": [3.07, 0.18, -2.7], "O97": [3.17, -2.5, -0.9], "Si92": [-3.39, 2.2, -1.28], "Ge79": [-0.97, 1.54, -3.95], "Si94": [2.09, -3.66, -1.32], "Si80": [1.66, -1.15, -4.04], "Si91": [4.27, -1.4, -1.48], "O103": [-4.18, 2.09, 0.18], "O101": [-3.51, -3.3, -0.14], "H102": [5.0, -0.73, -0.39], "O205": [4.53, 1.66, 1.65], "Si119": [-3.98, -3.22, 1.42], "Si76": [-3.67, -1.12, -4.03], "O100": [4.53, 3.67, 0.06]}, "top, those over 0.1 Å from the start": {"H290": [0.0, 0.0, 0.0], "O106": [-0.97, -0.77, 0.32], "Si95": [-0.66, -0.75, -1.4], "Si96": [1.4, 1.04, -1.05], "O107": [2.09, 1.23, 0.45], "Si160": [-1.11, -1.83, 1.61], "O220": [-0.01, -2.95, 1.29], "O236": [-2.65, -2.24, 1.87], "Si88": [2.94, 0.15, -2.67]}, "end, those over 0.1 Å from the start": {"H290": [-2.18, -0.49, 0.23], "O106": [-1.32, -0.92, 0.3], "Si95": [-0.44, -0.6, -1.33], "Si96": [1.42, 1.02, -1.09], "O107": [2.05, 1.19, 0.44], "O220": [-0.05, -2.96, 1.21], "Ge84": [-2.37, 0.28, -2.45]}}, "other_routes_in_r²SCAN": ["Its top lies 0.07 eV over the given one's."], "run_times": ["r²SCAN relaxation in our DFT code (289 atoms): 192 s on 16 vCPUs (AMD EPYC).", "r²SCAN single point with a search for lower states in our DFT code, 4 runs (289 atoms): 245 to 924 s each on 32 vCPUs (AMD EPYC, Intel Xeon).", "sketches of the reaction's routes from a model of springs: 3 s on 2 vCPUs (Intel Xeon).", "searches for saddles and their ends with a learned potential, and not DFT (289 atoms): 14 s on one shared H100.", "r²SCAN single point in our DFT code, 2 runs (289 atoms): 141 to 196 s each on 16 vCPUs (AMD EPYC, Intel Xeon).", "r²SCAN relaxation of a reaction's end in our DFT code, 4 runs (289 atoms): 308 to 658 s each on 16 vCPUs (AMD EPYC, Intel Xeon).", "r²SCAN elastic band in our DFT code, 2 runs (289 atoms): 1,087 to 2,363 s each on 32 vCPUs (AMD EPYC, Intel Xeon).", "HSE06 relaxation in our DFT code (289 atoms): 46 s on one H200.", "HSE06 single point with a search for lower states in our DFT code (289 atoms): 80 s on one H200.", "HSE06 relaxation of a reaction's end in our DFT code, 2 runs (289 atoms): 695 to 1,211 s each on 32 vCPUs (Intel Xeon).", "HSE06 elastic band in our DFT code (289 atoms): 192 s on one H100.", "HSE06 single point with a search for lower states in our DFT code, 3 runs (289 atoms): 84 to 88 s each on one H100.", "HISS single point with a search for lower states in our DFT code, 3 runs (289 atoms): 100 to 121 s each on one H100.", "HISS single point with a search for lower states in our DFT code (289 atoms): 98 s on one H200.", "r²SCAN displacements of hydrogen in our DFT code, 3 runs (289 atoms): 310 to 1,252 s each on 16 vCPUs (AMD EPYC, Intel Xeon)."]}